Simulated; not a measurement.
{"formula": "LaRh2In4", "space_group": "Pnma", "property": "plasma frequency and Fermi velocity", "method": {"name": "r²SCAN", "program": "The DFT code and BoltzTraP2 26.3.1", "known_error": "In our tests on 28 metals, its plasma frequencies missed the measured ones by 13% in the median and were mostly too high, most of all in the magnets Fe and FeSn, at 1.7 and 2.6 times the measured."}, "notes": ["BoltzTraP2 interpolated the bands from 1104 irreducible k-points. The sums over the Fermi surface are at 300 K, without spin–orbit coupling. The plasma frequency is Drude's, unscreened. All electrons are taken to have one mean free path λ, which isn't calculated. Correlations that make electrons heavier are left out."], "structure": {"cell": {"a": 18.462, "b": 4.572, "c": 7.179}, "sites": [["La", "4c", 0.1395, 0.25, 0.0322], ["Rh", "4c", 0.2172, 0.25, 0.5406], ["Rh", "4c", 0.4606, 0.25, 0.7462], ["In", "4c", 0.0704, 0.25, 0.5], ["In", "4c", 0.3063, 0.25, 0.2404], ["In", "4c", 0.3144, 0.25, 0.8347], ["In", "4c", 0.4661, 0.25, 0.3481]], "relaxed_in": "r²SCAN", "starting_structure": "a calculated one from the Alexandria database"}, "values": {"plasma_frequency_eV": 3.19, "rms_fermi_velocity_1e5_m_per_s": 3.69, "resistivity_times_mean_free_path_1e-16_ohm_m2": 19.3, "lowest_plasma_frequency_eV": 2.28, "highest_plasma_frequency_eV": 4.32, "resistivity_times_mean_free_path_along_best_axis_1e-16_ohm_m2": 11.4, "resistivity_times_mean_free_path_along_worst_axis_1e-16_ohm_m2": 32.9}, "ground_state": {"method": "r²SCAN", "program": "dft", "energy_above_hull_meV_per_atom": 43, "magnetic_order": "none"}, "notes_on_the_results": {"notes": ["The plasma frequency is 4.32 eV along b, 2.59 along c and 2.28 along a, with a root mean square of 3.19. On their own k-mesh, these sums have 0.62 states per eV and atom at the Fermi level.", "The resistivity times λ is 11.4 × 10⁻¹⁶ Ω m² along b, 27.2 along c and 32.9 along a, with a harmonic mean of 19.3."]}, "run_times": {"this_property": ["r²SCAN single point with band energies, 10 runs (28 atoms, 84 k-points): from 35 s (bands at 33 k-points) to 4.2 min (bands at 320 k-points) on 16 vCPUs, summing to 24 min.", "BoltzTraP2, band interpolation and Boltzmann transport, 5 runs (28 atoms): from 4 s (20 bands, 33 irreducible k-points) to 11 s (22 bands, 1,104 irreducible k-points) on 4 vCPUs (Intel Xeon), summing to 31 s.", "Together these used 6.5 vCPU-hours."]}}